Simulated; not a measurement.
{"formula": "Eu2CuGe4O12", "space_group": "P-1", "property": "electric field gradients and quadrupole couplings", "method": {"name": "r²SCAN+U (U = 3 eV on Cu)", "program": "dft", "known_error": "In our tests on 74 crystals, none a known magnet or with a U, 83 quadrupole couplings lay typically 10% from the measured ones, but small ones can be far off, and in four salts with nearly degenerate d orbitals Fe's Mössbauer splittings were mostly 1.6 to 3 times too large."}, "notes": ["The gradients are for atoms at rest. Vzz is the tensor's principal value of largest size. A coupling is the size of eQVzz/h, for the isotope's tabulated quadrupole moment Q (Stone, IAEA, INDC(NDS)-0833, 2021). A site's number counts its element's sites in the structure's order.", "Spin–orbit coupling is left out, which can move the gradients at and beside Eu. In our tests it moved some heavy elements' by next to nothing, and Bi's in Bi₂Se₃ by over half.", "The gradients are those of the magnetic state, whose order, uneven filling of the orbitals or slight distortion can give a site a gradient or an asymmetry that the structure's symmetry forbids. Where it makes a site's atoms differ, the largest is given. An NQR line leaves out the hyperfine field of that order, which would split it.", "The remaining notes are on the crystal's structure and ground state.", "r²SCAN puts Eu's filled 4f levels too high, which narrows the gap of a compound of divalent Eu or closes it, and its volume can be 5% too small. It also binds trivalent Eu too weakly, by about 0.6 eV for each Eu atom beyond its usual error, in our test against measurement.", "Beside the open 4f shell of trivalent Ce, Eu or Yb, the gap in r²SCAN+U usually opens at the 4f levels, and was 4 to 8 times too narrow in our tests on five oxides.", "r²SCAN+U can choose the wrong magnetic order, or give one to a crystal that really has none."], "caution": "Some of these results are doubtful; see the notes after them.", "values": {"sites": {"Eu": {"Vzz_1e21_V_per_m2": null}, "Cu": {"Vzz_1e21_V_per_m2": -14.6, "asymmetry": 0.04, "Vzz_axis": "at 88° to its shortest bond (to O)", "isotope": "63Cu", "quadrupole_coupling_size_MHz": 77.6, "highest_NQR_line_MHz": 38.8}, "Ge1": {"Vzz_1e21_V_per_m2": 7.46, "asymmetry": 0.87, "isotope": "73Ge", "quadrupole_coupling_size_MHz": 35.4, "highest_NQR_line_MHz": 5.51}, "Ge2": {"Vzz_1e21_V_per_m2": -6.42, "asymmetry": 0.59, "isotope": "73Ge", "quadrupole_coupling_size_MHz": 30.4, "highest_NQR_line_MHz": 4.93}, "O1": {"Vzz_1e21_V_per_m2": 8.99, "asymmetry": 0.19, "isotope": "17O", "quadrupole_coupling_size_MHz": 5.56, "highest_NQR_line_MHz": 1.66}, "O2": {"Vzz_1e21_V_per_m2": 9.71, "asymmetry": 0.27, "isotope": "17O", "quadrupole_coupling_size_MHz": 6.01, "highest_NQR_line_MHz": 1.78}, "O3": {"Vzz_1e21_V_per_m2": 10.2, "asymmetry": 0.44, "isotope": "17O", "quadrupole_coupling_size_MHz": 6.32, "highest_NQR_line_MHz": 1.83}, "O4": {"Vzz_1e21_V_per_m2": 10.5, "asymmetry": 0.44, "isotope": "17O", "quadrupole_coupling_size_MHz": 6.47, "highest_NQR_line_MHz": 1.88}, "O5": {"Vzz_1e21_V_per_m2": 10.9, "asymmetry": 0.66, "isotope": "17O", "quadrupole_coupling_size_MHz": 6.77, "highest_NQR_line_MHz": 1.89}, "O6": {"Vzz_1e21_V_per_m2": 11.2, "asymmetry": 0.54, "isotope": "17O", "quadrupole_coupling_size_MHz": 6.95, "highest_NQR_line_MHz": 1.98}}}, "structure": {"cell": {"a": 4.889, "b": 7.329, "c": 8.123, "alpha": 66.18, "beta": 86.34, "gamma": 76.67}, "sites": [["Eu", "2i", 0.0445, 0.7712, 0.4482], ["Cu", "1a", 0, 0, 0], ["Ge", "2i", 0.4186, 0.3851, 0.7995], ["Ge", "2i", 0.4547, 0.1747, 0.2161], ["O", "2i", 0.2175, 0.4219, 0.6162], ["O", "2i", 0.2281, 0.0691, 0.3826], ["O", "2i", 0.2534, 0.7751, 0.1867], ["O", "2i", 0.2495, 0.9985, 0.8026], ["O", "2i", 0.259, 0.3066, 0.0093], ["O", "2i", 0.4292, 0.6493, 0.7208]], "relaxed_in": "r²SCAN+U (U = 3 eV on Cu)", "starting_structure": "a calculated one from the Alexandria database"}, "ground_state": {"method": "r²SCAN+U", "program": "dft", "energy_above_hull_meV_per_atom": 29, "magnetic_order": "ferromagnetic", "kind_of_order_is_decided_in_this_method": false}, "notes_on_the_results": {"notes": ["In 10²¹ V/m², Vzz comes out as +15.8 (asymmetry 0.70) at Eu. That isn't given as a value, since the f shell isn't half full, and this calculation can't be relied on for which of its orbitals are filled.", "By Löwdin's projections, Cu's d orbitals hold 9.23 electrons, and dxy + dx²−y² − (dxz + dyz)/2 − dz² is −0.69, with z along the axis of Vzz. These counts move charge from anions to cations, so they compare only between sites with like neighbours, and to about 0.03 electron. A positive imbalance makes Vzz more positive, but uneven p orbitals, which aren't counted, often outweigh it.", "Where the asymmetry is near 1, Vzz's sign and axis say little.", "The remaining notes are on the crystal's structure and ground state.", "Its Eu has a moment of about 6 μB, which marks it as trivalent, or nearly so. The real trivalent ion has no moment in its ground state, since its orbital moment, which is left out here, cancels its spin. r²SCAN+U also puts its one empty majority-spin 4f level at or just above the Fermi level, which closes any real gap or makes it far too narrow.", "The magnetic order is undecided, since the lowest states are too close to rank with confidence.", "The gap depends on the order: in r²SCAN+U and on the same k-points, another state, with opposed spins and no net moment, has a gap that is 0.14 eV wider.", "The electrons with a U may settle in several states, and this is the lowest that a search found in this cell."]}, "run_times": {"this_property": ["r²SCAN+U single point with electric field gradients (19 atoms, 160 k-points, spin-polarised): 3.2 min on 16 vCPUs (Intel Xeon).", "r²SCAN+U single point (19 atoms, 160 k-points, spin-polarised): 4.2 min on 16 vCPUs (Intel Xeon).", "Together these used 2.0 vCPU-hours."]}}